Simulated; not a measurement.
{"step": "Ti(CH3)2Cp2* → Ti(CH3)2(Cp)* + (Cp)*", "covered_by": "H*, 24 in the cell, or 13.2 a nm²", "abbreviations": {"Cp": "cyclopentadienyl, C5H5"}, "face": "C54-TiSi₂(111)", "about": "Part of a network of reactions for the thermal atomic layer deposition of TiSi2 on itself. The slab was cut from the crystal at rev-vdW-DF2's lattice (a = 4.805, b = 8.267, c = 8.541 Å), and is 6.9 Å thick, with its lowest 42% of atoms held and Si outermost. In rev-vdW-DF2 it had the lowest surface energy of 26 endings of 9 low-index faces that aren't polar, each in its smallest cell, at chemical potentials midway between those of the film's equilibria with its two neighbouring solids. In rev-vdW-DF2's tests of this slab with Cl, CO and an adatom, a finer k-mesh than the energies' moved an energy of adsorption by up to 0.01 eV (1.1%), a wider cell (where the site was the same) by 0.006 eV (0.5%), and more held layers by 0.04 eV (3.5%), where the percentages are of those energies' mean size. The film is taken to be this form of the crystal, though it may grow in another, or be amorphous.", "method": "Plane-wave PAW DFT in our DFT code. rev-vdW-DF2 made the structures and vibrations, from starts that learned potentials proposed, and r²SCAN+rVV10, optB88-vdW and RPBE are single points on those structures. optB88-vdW is close kin to rev-vdW-DF2, so their agreement shows little. RPBE has no dispersion, so it binds large fragments too weakly, to the slab and to each other. A star marks what is adsorbed. Energies are electronic, with no zero-point energy unless they say so. PET-MAD ran with D3 dispersion. The slab is Ti32Si64, with its lowest 40 atoms held, in a cell of 1.82 nm² by 27.5 Å, with a dipole correction. Its k-mesh is 2×2 shifted for structures and 2×2 shifted for energies, which are extrapolated from a Gaussian smearing of 0.2 eV. Each energy had a search for lower electronic states. rev-vdW-DF2's also tested for a magnet, and the other methods have spin only where it found one. In a bond or a structure the slab's atoms are marked (s) and the layer's (l), and z is from the slab's highest atom under the layer alone. Atoms count as bonded within 1.22 times the sum of their covalent radii plus 0.1 Å, and hollows of different stacking aren't told apart. Wavenumbers are with the slab held still, so by the reduced mass the stretch of a bond to one of its atoms is too low, by up to about half where that atom is much the lighter. The layer is held still too, so the stretch of a heavy atom's bond to one of its light atoms can be several times too low. The layer's copies are spectators, and whatever the equation names is added to them. Every structure has that same count, which stay whole on the slab but are arranged anew, and its energy is taken against the layer alone, as its own search arranged it, which needn't be the lowest way. What is added can squeeze the spectators into the rest of a small cell, which can cost more than on a wide face at this coverage. Only a metal atom that is added, bare or in a complex, may bond to spectators, and not if one of its ligands is their like. Any other bond to one counts as another species, and so as another step. Whether such a layer would form, or last at a process's temperature, isn't tested here. Each reactant and product is at its lowest found, in a cell of its own with the whole layer. But Ti(CH3)2Cp2* was sought by landing the free molecule, so a lower form may lie behind a barrier. A path may pass through such a form, and the values still count from the given one.", "the_layer_alone_in_rev-vdW-DF2": {"copies_by_their_bonds": {"H to 1 Si and 1 Ti": 18, "H to 1 Si": 5, "H to 1 Si and 2 Ti": 1}, "it_rebuilds_the_face": "It moves atoms of the slab by up to about 1.4 Å."}, "search": "The learned potential PET-MAD began 32 scans, tried tops in 112 further arrangements of the spectators, and refined the lowest. DFT tried 3 of its lowest paths, and a lower one may exist. Moves between sites, of the spectators too, are taken to be faster than the step.", "known_errors": ["Against 15 barriers of small molecules on Ru, Rh, Ir and NiAl, derived from measurements (three are those of functionals that match molecular beams, one of them RPBE), the mean absolute error was 0.41 eV (46% of the mean size) in rev-vdW-DF2, 0.50 (55%) in r²SCAN+rVV10, 0.35 (39%) in optB88-vdW and 0.16 (18%) in RPBE. On average rev-vdW-DF2 put the 7 from the gas 0.56 eV (77%) too low, the 5 splittings on the surface 0.29 eV (31%) too low and the 3 recombinations 0.28 eV (22%) too high. In rev-vdW-DF2, 29 differences between them of over 0.2 eV (0.87 on average) were 58% off, and 86% had the right sign. So rev-vdW-DF2 missed our pass mark (0.2 eV and 25%, with differences under 50% off and 85% right in sign). RPBE met it. Trends between faces are barely tested. No measured case had a halogen, a precursor or a large ligand, or was on Mo or a silicide.", "In all 26 whole reactions that were checked against tabulated enthalpies (of metal halides, carbonyls and RuO₄), all four methods put the way from the gaseous precursor to the film too far uphill, by a mean 1.6 to 1.9 eV a molecule (47% to 57% of the mean size). Their spread doesn't show this error, and how it's shared among the steps is unknown.", "That check is of clean faces. Among spectators only two values were checked, water's binding among O on Ru and CO's barrier to burning among O on Rh (with 0.44 of a layer, against the measured 0.5), and the mean absolute error was 0.18 eV (20% of the mean size) in rev-vdW-DF2, 0.33 (37%) in r²SCAN+rVV10, 0.18 (21%) in optB88-vdW and 0.27 (30%) in RPBE. These are too few for a pass.", "A lower arrangement may exist. A fragment that is no step's reactant has seldom had such a start.", "Of 161 random states and tops on covered faces, a search twice as long from another seed found one lower by over 0.1 eV for 29 (18%), by 1.12 eV at most, and only a higher one for 25. It found one for 1 of the 2 that had none.", "In 14 random cases with no spin in the narrower cells, VASP's r²SCAN+rVV10 gave the saddles' heights over their two ends within 0.008 eV of this program's on average (1.0% of their mean size), and 0.04 eV at worst."], "outcome": "The top is a saddle that was converged on DFT's forces, with a negative curvature along its mode. DFT relaxations from its two sides gave the structures before and after it. Those could stop at 0.05 eV/Å, so either may be a shelf and no true minimum.", "top_above_the_reactants_eV": {"covered": {"r²SCAN+rVV10": 1.91, "optB88-vdW": 1.92, "RPBE": 2.22}, "clean": {"rev-vdW-DF2": 1.14, "r²SCAN+rVV10": 1.2, "optB88-vdW": 1.14, "RPBE": 1.54}}, "top_above_the_free_molecule_eV": {"covered": {"r²SCAN+rVV10": 1.26, "optB88-vdW": 1.09, "RPBE": 2.62, "signs": "agree"}, "clean": {"rev-vdW-DF2": 0.47, "r²SCAN+rVV10": 0.5, "optB88-vdW": 0.33, "RPBE": 1.91}}, "rates": {"about": "By transition-state theory, at kT/h over the highest in free energy of the top and the two sides, with no tunnelling, diffusion or count of equivalent paths. Where two fragments meet, a constant is per site, and is to be multiplied by both coverages. The adsorbate's atoms vibrate harmonically on a rigid slab, with imaginary modes and those under 50 cm⁻¹ raised to that, which understates the entropy of what is loosely bound. They leave out the layer's own vibrations and the entropy of its arrangements. The products apart have no energy here, so no rise to them is counted.", "°C": [200, 300, 400], "forward": {"rev-vdW-DF2_zero_point_change_to_the_top_eV": -0.08, "rev-vdW-DF2_prefactor_over_the_top_at_300_°C_per_s": "2.1e+12", "log10_rate_constant_per_s": {"rev-vdW-DF2": [-6.8, -3.4, -1.0], "r²SCAN+rVV10": [-7.3, -3.8, -1.4], "optB88-vdW": [-7.3, -3.8, -1.4], "RPBE": [-10.6, -6.5, -3.7], "range": [3.8, 3.1, 2.7], "range_without_RPBE": [0.5, 0.4, 0.4]}}, "from_the_gas": {"about": "Of an ideal gas that is trapped at every collision, and then either leaves or takes this step, on 15 sites a nm². It assumes a free way to where the path begins, which may be a ready hole in the layer, so the real chance may be orders of magnitude lower.", "collisions_per_site_and_s_at_10_Pa": [5600.0, 5100.0, 4700.0], "log10_chance_per_collision_if_the_way_in_is_free": {"rev-vdW-DF2": [-17.6, -15.3, -13.6], "r²SCAN+rVV10": [-18.1, -15.7, -13.9], "optB88-vdW": [-16.2, -14.1, -12.6], "RPBE": [-32.6, -27.6, -24.1], "range": [16.4, 13.5, 11.5], "range_without_RPBE": [1.9, 1.6, 1.3]}}}, "in_rev-vdW-DF2": {"apart": {"Ti(CH3)2Cp2*": "it lies clear of the slab"}, "along_the_path": {"before": {"eV_against_the_top_on_the_structures_mesh": -1.44, "parting_Ti1–C22_Å": 2.36, "bonded": "no bond to the slab"}, "top": {"eV_against_the_top_on_the_structures_mesh": 0.0, "parting_Ti1–C22_Å": 3.19, "bonded": "C to 1 Si"}, "after": {"eV_against_the_top_on_the_structures_mesh": -0.53, "parting_Ti1–C22_Å": 4.8, "bonded": "C to 1 Si; Ti to a spectator's H (×2)"}}, "at_the_top": {"bonds_to_the_slab_Å": {"C24–Si(s)": [2.01]}, "own_bonds_Å": {"Ti1–C2": 2.09, "Ti1–C6": 2.09, "Ti1–C10": 2.38, "Ti1–C12": 2.38, "C10–C12": 1.42, "Ti1–C14": 2.37, "C12–C14": 1.42, "Ti1–C16": 2.37, "C14–C16": 1.42, "Ti1–C18": 2.37, "C10–C18": 1.42, "C16–C18": 1.42, "C20–C22": 1.38, "C22–C24": 1.47, "C24–C26": 1.46, "C20–C28": 1.44, "C26–C28": 1.38}, "bader_charge_e": -0.09, "bader_charges_e": {"Ti1": 1.7, "C2": -0.42, "C6": -0.41, "C10": -0.11, "C12": -0.11, "C14": -0.13, "C16": -0.17, "C18": -0.14, "C20": -0.04, "C22": -0.13, "C24": -0.52, "C26": -0.05, "C28": -0.04}, "work_function_eV": {"the_layer_alone": 4.49, "with_it": 3.9}, "moment_of_the_cell_μB": 0.2, "wavenumbers_cm-1": "38i 42 53 64 75 86 91 99 106 124 139 164 179 197 226 247 256 271 293 315 346 446 455 477 516 572 573 587 595 605 634 703 736 802 814 816 819 823 833 833 872 887 896 899 909 968 987 1014 1017 1038 1060 1064 1070 1086 1101 1106 1134 1223 1253 1291 1346 1364 1367 1369 1370 1376 1383 1394 1431 1434 1496 2883 2900 2986 2992 3018 3022 3033 3086 3106 3117 3127 3133 3143 3151 3159 3167", "to_the_nearest_spectators_Å": ["H3–H(l) 2.04", "H15–H(l) 2.14", "H23–H(l) 2.19"], "structure_Å": "Ti1 0.00 0.00 2.91; C2 -1.55 -1.38 2.66; H3 -2.10 -0.96 1.79; H4 -1.24 -2.40 2.43; H5 -2.23 -1.40 3.53; C6 -1.15 1.49 3.84; H7 -1.80 1.12 4.64; H8 -0.56 2.34 4.21; H9 -1.78 1.82 2.99; C10 0.69 -0.21 5.18; H11 0.16 0.32 5.97; C12 0.40 -1.51 4.71; H13 -0.40 -2.16 5.06; C14 1.32 -1.82 3.68; H15 1.34 -2.73 3.08; C16 2.18 -0.70 3.51; H17 2.98 -0.62 2.78; C18 1.79 0.29 4.44; H19 2.22 1.28 4.54; C20 3.01 2.91 2.62; H21 4.04 2.59 2.79; C22 2.06 2.21 1.89; H23 2.23 1.28 1.34; C24 0.87 3.07 1.76; H25 -0.14 2.66 1.73; C26 1.15 4.24 2.59; H27 0.45 5.06 2.75; C28 2.44 4.15 3.06; H29 2.96 4.90 3.65; Si(s) 1.08 3.62 -0.16; H(l) -2.91 0.86 1.37; H(l) 2.33 -2.67 1.18; H(l) 2.56 -0.52 0.14"}}, "notes": ["In RPBE the reactant lies above the free molecule at this structure, so barriers and rates from that state mean little there."], "notes_on_the_results": {"doubts": ["Ti(CH3)2Cp2*, with the layer, moves an atom of the slab by about 1.36 Å, so it doesn't simply lie on the face as that was cut.", "The top, with the layer, moves an atom of the slab by about 1.43 Å, so it doesn't simply lie on the face as that was cut."]}, "run_times": ["a search for a fragment's layers with the learned potential PET-MAD (139 atoms): 2,913 s on 16 vCPUs (AMD EPYC).", "anneals by molecular dynamics, and relaxations with a learned potential, and not DFT (120 atoms): 164 s on one shared H100.", "relaxations with a learned potential, and not DFT (120 atoms): 1 s on one shared H100.", "rev-vdW-DF2 relaxation of a slab in our DFT code, 4 runs (120 atoms): 75 to 128 s each on 16 vCPUs (AMD EPYC, Intel Xeon).", "rev-vdW-DF2 single point on a slab in our DFT code, with a search for lower electronic states, 4 runs (120 to 149 atoms): 47 to 235 s each on 16 vCPUs (AMD EPYC, Intel Xeon).", "a search for a fragment's poses with the learned potential PET-MAD (125 atoms): 930 s on 16 vCPUs (AMD EPYC).", "a search for a step's saddles with the learned potential PET-MAD, 2 runs (125 to 149 atoms): 2,560 to 3,398 s each on 16 vCPUs (AMD EPYC).", "a search for a fragment's poses among spectators with the learned potential PET-MAD (149 atoms): 1,101 s on 16 vCPUs (AMD EPYC).", "rev-vdW-DF2 search for a saddle and its ends in our DFT code, with the learned potential PET-MAD choosing the steps (149 atoms): 11,219 s on 16 vCPUs (Intel Xeon).", "r²SCAN+rVV10 single point on a slab in our DFT code, with a search for lower electronic states, 2 runs (120 to 149 atoms): 116 to 492 s each on 16 vCPUs (AMD EPYC, Intel Xeon).", "optB88-vdW single point on a slab in our DFT code, with a search for lower electronic states, 2 runs (120 to 149 atoms): 78 to 321 s each on 16 vCPUs (Intel Xeon).", "RPBE single point on a slab in our DFT code, with a search for lower electronic states, 2 runs (120 to 149 atoms): 38 to 323 s each on 16 vCPUs (Intel Xeon).", "rev-vdW-DF2 force constants of an adsorbate by finite differences in our DFT code, 5 runs (149 atoms): 1,827 to 4,185 s each on 16 vCPUs (Intel Xeon)."]}